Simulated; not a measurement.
{"formula": "Ti4Ni5Cu", "space_group": "P4/mmm", "property": "plasma frequency and Fermi velocity", "method": {"name": "r²SCAN", "program": "The DFT code and BoltzTraP2 26.3.1", "known_error": "In our tests on 28 metals, its plasma frequencies missed the measured ones by 13% in the median and were mostly too high, most of all in the magnets Fe and FeSn, at 1.7 and 2.6 times the measured."}, "notes": ["BoltzTraP2 interpolated the bands from 162 irreducible k-points. The sums over the Fermi surface are at 300 K, without spin–orbit coupling. The plasma frequency is Drude's, unscreened. All electrons are taken to have one mean free path λ, which isn't calculated. Correlations that make electrons heavier are left out."], "structure": {"cell": {"a": 3.01, "c": 14.145}, "sites": [["Ti", "2g", 0, 0, 0.1041], ["Ti", "2g", 0, 0, 0.314], ["Ni", "1c", 0.5, 0.5, 0], ["Ni", "2h", 0.5, 0.5, 0.2132], ["Ni", "2h", 0.5, 0.5, 0.409], ["Cu", "1b", 0, 0, 0.5]], "relaxed_in": "r²SCAN", "starting_structure": "a calculated one from the Alexandria database"}, "values": {"plasma_frequency_eV": 4.02, "rms_fermi_velocity_1e5_m_per_s": 3.26, "resistivity_times_mean_free_path_1e-16_ohm_m2": 10.2, "lowest_plasma_frequency_eV": 2.43, "highest_plasma_frequency_eV": 4.61, "resistivity_times_mean_free_path_along_best_axis_1e-16_ohm_m2": 7.69, "resistivity_times_mean_free_path_along_worst_axis_1e-16_ohm_m2": 30.7}, "ground_state": {"method": "r²SCAN", "program": "dft", "energy_above_hull_meV_per_atom": 79, "magnetic_order": "none"}, "notes_on_the_results": {"notes": ["The plasma frequency is 4.61 eV in the ab plane and 2.43 along c, with a root mean square of 4.02. On their own k-mesh, these sums have 0.75 states per eV and atom at the Fermi level.", "The resistivity times λ is 7.69 × 10⁻¹⁶ Ω m² in the ab plane and 30.7 along c, with a harmonic mean of 10.2."]}, "run_times": {"this_property": ["r²SCAN single point with band energies (10 atoms, 324 k-points, bands at 77 k-points): 16 s on 4 vCPUs (AMD EPYC).", "r²SCAN single point with band energies, 2 runs (10 atoms, 324 k-points): 10 s (bands at 162 k-points) and 20 s (bands at 320 k-points) on 16 vCPUs (Intel Xeon).", "BoltzTraP2, band interpolation and Boltzmann transport, 2 runs (10 atoms): 4 s (8 bands, 77 irreducible k-points) and 4 s (9 bands, 162 irreducible k-points) on 4 vCPUs (Intel Xeon).", "Together these used 9.6 vCPU-minutes."]}}